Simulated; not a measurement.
{"formula": "Nb2PS10", "space_group": "P2_12_12", "property": "large polarons", "method": {"name": "r²SCAN+rVV10, by Fröhlich's model and Feynman's solution of it, from the band masses, the Born charges and the vibrations at Γ, with the response to a field in r²SCAN", "program": "dft", "known_error": "In our tests on six simple semiconductors and halides, the electrons' coupling lay within 20% of the value that follows from measurements in five (listed by Devreese, arXiv:cond-mat/0004497) and was half of it in CuCl (whose measured phonon we took from memory), and holes, edges of d or f bands and compounds of Pb, Bi or Po weren't tested."}, "notes": ["Masses are in electron masses, at the polar phonons' energy from each band edge, and α is the Fröhlich coupling. The model leaves out short-range forces, which can trap a carrier whatever its α.", "Here k is in the reciprocal vectors of the cell that is given.", "The remaining notes are on the crystal's structure and ground state.", "The gap in r²SCAN+rVV10 is typically 20 to 30% too narrow, by our tests."], "values": {"electron_frohlich_coupling": null, "electron_polaron_binding_meV": null, "electron_polaron_mass_m_e": null, "hole_frohlich_coupling": 0.633, "hole_polaron_binding_meV": 25, "hole_polaron_mass_m_e": 3.0, "mean_longitudinal_polar_phonon_meV": 41}, "structure": {"cell": {"a": 12.991, "b": 13.84, "c": 7.195}, "sites": [["Nb", "4c", 0.0827, 0.2457, 0.4394], ["Nb", "4c", 0.2093, 0.748, 0.4314], ["P", "4c", 0.0571, 0.6539, 0.1226], ["S", "4c", 0.0601, 0.6187, 0.3997], ["S", "4c", 0.0663, 0.8128, 0.6464], ["S", "4c", 0.0655, 0.8765, 0.3901], ["S", "4c", 0.0716, 0.5327, 0.9455], ["S", "4c", 0.0736, 0.2718, 0.0804], ["S", "4c", 0.1508, 0.357, 0.6815], ["S", "4c", 0.1704, 0.1074, 0.596], ["S", "4c", 0.1902, 0.7238, 0.0713], ["S", "4c", 0.2001, 0.3869, 0.4196], ["S", "4c", 0.2211, 0.1325, 0.3328]], "relaxed_in": "r²SCAN+rVV10", "starting_structure": "a measured one from the Crystallography Open Database"}, "ground_state": {"method": "r²SCAN+rVV10", "program": "dft", "energy_above_hull_meV_per_atom": 0, "magnetic_order": "none"}, "notes_on_the_results": {"notes": ["ε∞ is 5.17 and ε₀ is 5.71, and 1/ε∞ − 1/ε₀, as a mean over directions, is 0.0184. The longitudinal polar modes that screen most lie between 26 and 76 meV.", "Electrons, at Γ: the conductivity mass is 1.3, and α uses ⟨√m⟩² = 1.3. Summed over the polar modes, α is 0.39, and with a mean phonon of 41 meV the length √(ħ/2mω) is 8.6 Å. The polaron is bound by 16.0 meV, and its mass is 1.4. None of these numbers for the electrons counts as a value, since in r²SCAN+rVV10 another valley at a point near k = (0, 0, 0.5), or a flat stretch of the band, lies within 0.05 eV of their edge, and the model leaves that out.", "Holes, at a point near k = (0.44, 0, 0): the conductivity mass is 2.5, and α uses ⟨√m⟩² = 3.2, over 2 bands. Summed over the polar modes, α is 0.63, and with a mean phonon of 40 meV the length √(ħ/2mω) is 5.5 Å. That is only a few atomic spacings, so the model's values are rough. The polaron is bound by 25.3 meV, and its mass is 3.0. With the band's anisotropy, the coupling adds to the polaron's mass, to first order, as α = 0.90 would in a round band. By direction and band, the masses run from about 1.1 to 39 or more, so one mass stands for them only roughly. Many carriers would lie further from the edge than the band was followed, so the conductivity mass and the polaron's mass are rough.", "Each band within 0.12 eV of an edge is calculated out to 0.4 Å⁻¹ from it, and interpolated smoothly between the calculated directions. The conductivity mass is from the carriers' mean squared speed in those bands, by Boltzmann's weights. Their kT is set to two fifths of the phonons' energy, so that a parabolic band's current would be carried at that energy.", "For the coupling and the range of masses, a band is taken as a parabola in each direction, which understates α and the polaron's mass where it flattens further out. Where it doesn't reach the phonons' energy, the parabola is fitted where it comes nearest to that, and is rough. In the coupling, a split-off band counts by its Boltzmann factor at 300 K, or is left out if it's over 0.04 eV away and flat in some direction. A polaron's mass is the conductivity mass times the factor that Feynman's whole solution gives for the ellipsoid that best fits its band."]}, "run_times": {"this_property": ["r²SCAN+rVV10 finite-difference Γ-point phonons with their ground state (52 atoms, 16 k-points): 20 min on 16 vCPUs (AMD EPYC).", "r²SCAN DFPT permittivity and Born charges with their ground state (52 atoms, 16 k-points, further k-points of its own for the field's response): 6 s on one H100 GPU.", "r²SCAN+rVV10 single point with band energies, 6 runs (52 atoms, 8 k-points): from 15 s (bands at 1 k-point) to 2.2 min (bands at 56 k-points) on 16 vCPUs (Intel Xeon), summing to 7.2 min.", "r²SCAN+rVV10 single point with band energies (52 atoms, 8 k-points, bands at 169 k-points): 8.9 min on 16 vCPUs (Intel Xeon).", "Together these used 9.6 vCPU-hours and 6 s of an H100."]}}